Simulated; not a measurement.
{"formula": "Pb2Ti3O8", "space_group": "C2/m", "property": "Seebeck coefficient against doping and temperature", "of": {"carriers": "electrons"}, "method": {"name": "Boltzmann equation at a constant relaxation time, on r²SCAN's bands with spin–orbit coupling and without rVV10", "program": "The DFT code and BoltzTraP2 26.3.1"}, "notes": ["BoltzTraP2 interpolated the bands from 213 k-points that symmetry leaves distinct, and misses further points near the edges by about 1 meV.", "Each mass is that of one parabolic band with as many electrons and the same conductivity or Seebeck coefficient.", "The values without an axis are for grains of all orientations side by side. In so low a symmetry the axes are the conductivity's principal ones, which are found anew at each doping and temperature.", "While one sign of carrier conducts, the coefficient depends on how the relaxation time changes with energy, and not on its length. The second set of values has scattering in proportion to the density of states, which in doped crystals missed measurements by more, nearly always falling short, and sometimes had the wrong sign.", "Doping only moves the Fermi level in the static crystal's bands, which is crude at 10²¹ per cm³. Phonon drag and polarons are left out, and whether the crystal can be so doped or so heated isn't calculated.", "The remaining notes are on the crystal's structure and ground state.", "The gap in r²SCAN+rVV10 is typically 20 to 30% too narrow, by our tests."], "caution": "Some of these results are doubtful; see the notes after them.", "structure": {"cell": {"a": 12.214, "b": 5.999, "c": 5.133, "beta": 109.71}, "sites": [["Pb", "4i", 0.2933, 0, 0.8368], ["Ti", "2a", 0, 0, 0], ["Ti", "4h", 0, 0.2591, 0.5], ["O", "4i", 0.0874, 0, 0.3974], ["O", "4i", 0.4022, 0, 0.5365], ["O", "8j", 0.0905, 0.2273, 0.8908]], "relaxed_in": "r²SCAN+rVV10", "starting_structure": "a calculated one, made by putting other elements into a structure from the Materials Project or the Crystallography Open Database and relaxing it with the learned potential PET-OMat"}, "values": {"net_doping_per_cm3": [1e+18, 1e+19, 1e+20, 1e+21], "seebeck_coefficient_microvolt_per_K": {"300 K": [-553, -356, -174, -71], "600 K": [-669, -471, -280, -127], "900 K": [-736, -538, -343, -165]}, "seebeck_coefficient_with_scattering_by_density_of_states_microvolt_per_K": {"300 K": [-486, -290, -112, 4], "600 K": [-583, -385, -193, -39], "900 K": [-648, -450, -254, -82]}, "seebeck_coefficient_by_axis_microvolt_per_K": {"best conducting": {"300 K": [-562, -365, -184, -83], "600 K": [-687, -489, -298, -143], "900 K": [-755, -557, -361, -180]}, "second": {"300 K": [-545, -348, -165, -49], "600 K": [-645, -447, -254, -93], "900 K": [-703, -505, -309, -128]}, "third": {"300 K": [-543, -347, -164, -70], "600 K": [-658, -460, -269, -123], "900 K": [-728, -530, -334, -160]}}, "conductivity_over_relaxation_time_1e18_per_ohm_m_s": {"300 K": [0.018, 0.18, 1.7, 11], "600 K": [0.014, 0.14, 1.3, 10], "900 K": [0.01, 0.1, 1.0, 8.3]}, "conductivity_over_relaxation_time_by_axis_1e18_per_ohm_m_s": {"best conducting": {"300 K": [0.026, 0.26, 2.5, 20], "600 K": [0.022, 0.22, 2.1, 18], "900 K": [0.018, 0.18, 1.8, 16]}, "second": {"300 K": [0.021, 0.2, 1.9, 10], "600 K": [0.014, 0.14, 1.3, 8.3], "900 K": [0.0091, 0.091, 0.87, 6.3]}, "third": {"300 K": [0.0074, 0.074, 0.67, 3.8], "600 K": [0.0051, 0.051, 0.48, 3.4], "900 K": [0.0037, 0.037, 0.36, 2.9]}}, "undoped_seebeck_coefficient_microvolt_per_K": {"900 K": 620}, "undoped_seebeck_coefficient_with_scattering_by_density_of_states_microvolt_per_K": {"900 K": 952}, "undoped_seebeck_coefficient_by_axis_microvolt_per_K": {"best conducting": {"900 K": 1008}, "second": {"900 K": -93}, "third": {"900 K": 492}}, "undoped_conductivity_over_relaxation_time_1e18_per_ohm_m_s": {"900 K": 7e-05}, "undoped_conductivity_over_relaxation_time_by_axis_1e18_per_ohm_m_s": {"best conducting": {"900 K": 0.00011}, "second": {"900 K": 5.3e-05}, "third": {"900 K": 4.4e-05}}, "undoped_carriers_of_each_sign_per_cm3": {"900 K": 1500000000000000.0}, "fermi_level_above_the_conduction_band_bottom_eV": {"300 K": [-0.1, -0.04, 0.03, 0.16], "600 K": [-0.27, -0.15, -0.03, 0.13], "900 K": [-0.48, -0.3, -0.11, 0.09]}, "conductivity_mass_in_electron_masses": {"300 K": [1.6, 1.6, 1.7, 2.5], "600 K": [2.1, 2.1, 2.2, 2.8], "900 K": [2.7, 2.7, 2.8, 3.4]}, "seebeck_mass_in_electron_masses": {"300 K": [1.6, 1.6, 1.6, 2.5], "600 K": [1.9, 2.0, 2.0, 2.4], "900 K": [2.2, 2.2, 2.2, 2.3]}, "highest_power_factor_over_relaxation_time_1e10_W_per_m_K2_s": {"300 K": 5.8, "600 K": 16, "900 K": 23}, "doping_at_that_power_factor_per_cm3": {"300 K": 1e+21, "600 K": 8e+20, "900 K": 1e+21}, "seebeck_coefficient_at_that_power_factor_microvolt_per_K": {"300 K": -71, "600 K": -137, "900 K": -168}, "with_a_coefficient_of_at_least_100_microvolt_per_K": {"highest_power_factor_over_relaxation_time_1e10_W_per_m_K2_s": {"300 K": 5.4}, "doping_at_that_power_factor_per_cm3": {"300 K": 2e+20}, "seebeck_coefficient_at_that_power_factor_microvolt_per_K": {"300 K": -120}}, "gap_of_these_bands_eV": 1.84}, "ground_state": {"method": "r²SCAN+rVV10", "program": "dft", "energy_above_hull_meV_per_atom": 39, "magnetic_order": "none"}, "notes_on_the_results": {"notes": ["The bands have a gap of 1.84 eV, against a gap of 1.90 eV without spin–orbit coupling.", "Within 0.3 eV of their bottom, the conduction bands have minima at Γ (one valley).", "The undoped values hang on the gap, and the coefficient above all on the assumption that electrons and holes have the same relaxation time. At 900 K they hold only for a perfect crystal, since a real one's defects can outnumber so few carriers. At 900 K the coefficient can be tens of μV/K off, since the sums count no state over 18 kT from the Fermi level. At 300 and 600 K the gap is too wide for the sums to give them.", "The highest power factor is sought among the dopings of 10¹⁷ to 10²¹ per cm³ that give the coefficient the carriers' own sign, and leave the Fermi level within 0.5 eV of the gap. At 300 K it is still rising at one of those limits. At 300 K its coefficient is under 100 μV/K in size, so the carriers' own conduction of heat would leave a poor thermoelectric."], "on_the_method": {"known_error": "In our only tests with gaps over 1 eV in r²SCAN, on three oxides and TiCoSb, whose gaps reach 2.2 eV, it fell short of all 14 measured coefficients, typically by a third."}}, "run_times": {"this_property": ["r²SCAN single point, 2 runs (13 atoms): 8 s (60 k-points) and 14 s (240 k-points) on 4 vCPUs (Intel Xeon 6975P-C).", "r²SCAN single point with band energies, 2 runs (13 atoms, 60 k-points): 10 s (bands at 10 k-points) and 32 s (bands at 116 k-points) on 4 vCPUs.", "r²SCAN+SOC single point with band energies, 3 runs (13 atoms, 60 k-points): from 18 s (bands at 49 k-points) to 31 s (bands at 132 k-points) on 16 vCPUs (AMD EPYC), summing to 69 s.", "BoltzTraP2, band interpolation and Boltzmann transport (13 atoms, 9 bands, 213 irreducible k-points): 7 s on 4 vCPUs (Intel Xeon).", "BoltzTraP2, band interpolation and search for valleys (13 atoms, 9 bands, 213 irreducible k-points): 3 s on 4 vCPUs (Intel Xeon).", "Together these used 23 vCPU-minutes."]}}